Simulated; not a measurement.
{"formula": "BiPdTe", "space_group": "P2_13", "property": "phonon spectrum", "method": {"name": "harmonic phonons by finite displacements in r²SCAN+rVV10", "program": "The DFT code for the forces and phonopy 4.13 for the interpolation, with our own scripts for the force constants and sums", "known_error": "In our tests on crystals that r²SCAN makes metals without moments, the entropy at 298 K was typically 2% from the measured one and at worst 13% too low (13 crystals), the highest optical frequency at Γ, without any longitudinal shift, typically 4% and at worst 14% (14), and the zone's boundary wasn't tested."}, "notes": ["The force constants are from frozen waves at 4 distinct wavevectors, on a superlattice that is at least 13 Å across.", "The electrons are smeared by 0.15 eV, which weakens any anomaly that comes from the Fermi surface.", "The sums over the modes are given whether or not the crystal survives to each temperature, and leave out anharmonicity, thermal expansion and the electrons' part.", "The k-points can move a metal's low modes far: in our tests a denser mesh raised one by half in one metal, and made a large imaginary one real in another.", "An instability that the Fermi surface causes between the calculated wavevectors could be missed, as could a weak one to a uniform strain.", "The Debye temperature is that of a Debye spectrum with the same mean frequency, and can lie far from the usual one, which rests on the sound waves.", "The dispersion's lines are in the reciprocal axes of the conventional cell, and run from Γ up to the wave that doubles the primitive cell. A point with * is interpolated, which is least sure for the lowest branches, and can make a real mode imaginary.", "The vibrations are calculated without spin–orbit coupling, which can shift them with such heavy atoms."], "structure": {"cell": {"a": 6.688}, "sites": [["Bi", "4a", 0.3688, 0.3688, 0.3688], ["Pd", "4a", 0.0038, 0.0038, 0.0038], ["Te", "4a", 0.626, 0.626, 0.626]], "relaxed_in": "r²SCAN+rVV10", "starting_structure": "a calculated one from the Materials Project"}, "values": {"has_imaginary_modes": false, "highest_frequency_cm-1": 162, "optical_frequencies_at_gamma_cm-1": [51, 51, 51, 56, 65, 65, 81, 81, 81, 102, 102, 102, 102, 102, 121, 123, 123, 123, 133, 133, 133, 135, 140, 140, 140, 155, 155, 155, 158, 158, 162, 162, 162], "frequencies_at_zone_boundary_cm-1": {"X": [35, 35, 39, 39, 61, 61, 68, 68, 73, 73, 77, 77, 90, 90, 95, 95, 105, 105, 127, 127, 127, 127, 135, 135, 140, 140, 146, 146, 153, 153, 154, 154, 157, 157, 160, 160], "M": [49, 49, 52, 52, 59, 59, 64, 64, 70, 70, 73, 73, 94, 94, 96, 96, 113, 113, 114, 114, 130, 130, 135, 135, 143, 143, 146, 146, 153, 153, 154, 154, 159, 159, 159, 159], "R": [57, 57, 57, 57, 62, 62, 62, 62, 70, 70, 70, 70, 96, 96, 96, 96, 120, 120, 120, 120, 128, 128, 128, 128, 142, 142, 142, 142, 154, 154, 154, 154, 160, 160, 160, 160]}, "dispersion_cm-1": {"(ζ, 0, 0)": {"ζ = 0": [0, 0, 0, 51, 51, 51, 56, 65, 65, 81, 81, 81, 102, 102, 103, 103, 103, 121, 123, 123, 123, 133, 133, 133, 135, 140, 140, 140, 155, 155, 155, 158, 158, 162, 162, 162], "ζ = 1/4*": [19, 20, 43, 48, 53, 53, 60, 64, 68, 74, 76, 80, 95, 97, 99, 103, 104, 116, 123, 125, 125, 128, 134, 134, 136, 141, 143, 145, 153, 155, 155, 157, 159, 160, 160, 161], "ζ = 1/2": [35, 35, 39, 39, 61, 61, 68, 68, 73, 73, 77, 77, 90, 90, 95, 95, 105, 105, 127, 127, 127, 127, 135, 135, 140, 140, 146, 146, 153, 153, 154, 154, 157, 157, 160, 160]}, "(ζ, ζ, 0)": {"ζ = 0": [0, 0, 0, 51, 51, 51, 56, 65, 65, 81, 81, 81, 102, 102, 103, 103, 103, 121, 123, 123, 123, 133, 133, 133, 135, 140, 140, 140, 155, 155, 155, 158, 158, 162, 162, 162], "ζ = 1/4*": [28, 33, 49, 53, 54, 59, 62, 64, 68, 70, 73, 79, 93, 94, 99, 100, 104, 118, 119, 125, 127, 130, 132, 135, 138, 142, 144, 147, 152, 154, 155, 156, 158, 158, 160, 160], "ζ = 1/2": [49, 49, 52, 52, 59, 59, 64, 64, 70, 70, 73, 73, 94, 94, 96, 96, 113, 113, 114, 114, 130, 130, 135, 135, 143, 143, 146, 146, 153, 153, 154, 154, 159, 159, 159, 159]}, "(ζ, ζ, ζ)": {"ζ = 0": [0, 0, 0, 51, 51, 51, 56, 65, 65, 81, 81, 81, 102, 102, 103, 103, 103, 121, 123, 123, 123, 133, 133, 133, 135, 140, 140, 140, 155, 155, 155, 158, 158, 162, 162, 162], "ζ = 1/4*": [36, 39, 52, 54, 57, 57, 65, 67, 69, 70, 73, 75, 93, 94, 94, 101, 103, 120, 121, 123, 126, 130, 131, 134, 140, 141, 145, 147, 152, 154, 154, 157, 158, 158, 160, 160], "ζ = 1/2": [57, 57, 57, 57, 62, 62, 62, 62, 70, 70, 70, 70, 96, 96, 96, 96, 120, 120, 120, 120, 128, 128, 128, 128, 142, 142, 142, 142, 154, 154, 154, 154, 160, 160, 160, 160]}}, "density_of_states": {"bin_width_cm-1": 10, "percent_of_modes": [0, 0, 1, 2, 4, 7, 11, 7, 0, 9, 5, 3, 10, 7, 10, 20, 2]}, "mean_frequency_cm-1": 109, "mean_frequency_by_element_cm-1": {"Bi": 86, "Pd": 128, "Te": 112}, "debye_temperature_of_the_mean_frequency_K": 208, "widest_gap_cm-1": 8, "branch_groups": [{"branches": 12, "range_cm-1": [0, 81], "kinetic_energy_percent": {"Bi": 60, "Te": 21, "Pd": 19}}, {"branches": 24, "range_cm-1": [89, 162], "kinetic_energy_percent": {"Pd": 40, "Te": 39, "Bi": 20}}], "zero_point_energy_meV_per_atom": 20.2, "vibrational_free_energy_meV_per_atom": {"50 K": 19, "100 K": 12, "200 K": -16, "298 K": -56, "600 K": -222, "1000 K": -502}, "vibrational_entropy_J_per_K_mol_atoms": {"50 K": 7.2, "100 K": 18.6, "200 K": 34.0, "298 K": 43.6, "600 K": 60.8, "1000 K": 73.5}, "isochoric_heat_capacity_J_per_K_mol_atoms": {"50 K": 12.2, "100 K": 20.1, "200 K": 23.6, "298 K": 24.3, "600 K": 24.8, "1000 K": 24.9}, "isochoric_specific_heat_at_298_K_J_per_g_K": 0.165, "mean_on_site_force_constant_N_per_m": {"Bi": 106, "Pd": 111, "Te": 104}, "rms_displacement_along_one_axis_at_298_K_Å": {"Bi": 0.093, "Pd": 0.09, "Te": 0.092}, "rms_displacement_along_one_axis_at_0_K_Å": {"Bi": 0.034, "Pd": 0.038, "Te": 0.037}}, "ground_state": {"method": "r²SCAN+rVV10", "program": "dft", "energy_above_hull_meV_per_atom": 0, "magnetic_order": "none"}, "notes_on_the_results": {"notes": ["The zone's boundary is listed only where a wave doubles the cell. The softest mode there has 55% of its kinetic energy on Bi, 28% on Te and 17% on Pd, and moves the atoms mostly across the wavevector."]}, "run_times": {"this_property": ["r²SCAN+rVV10 single point, 28 runs: from 20 s (12 atoms, 432 k-points) to 4.8 min (24 atoms, 216 k-points) on 16 vCPUs, summing to 65 min.", "phonopy, phonon spectrum and thermal properties from given force constants (12 atoms): 2 s on 4 vCPUs (AMD EPYC).", "phonopy, phonon density of states from given force constants (12 atoms): 2 s on 4 vCPUs (AMD EPYC).", "phonopy, phonon dispersion from given force constants (12 atoms): 2 s on 4 vCPUs (AMD EPYC).", "Together these used 17 vCPU-hours."]}}